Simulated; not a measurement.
{"formula": "SrLaAgSe2S", "space_group": "Cmcm", "property": "Seebeck coefficient against doping and temperature", "of": {"carriers": "electrons"}, "method": {"name": "Boltzmann equation at a constant relaxation time, on HSE06's bands with spin–orbit coupling, as our own script fitted them to its levels and r²SCAN's", "program": "The DFT code and BoltzTraP2 26.3.1", "known_error": "In our only tests with gaps over 1 eV in r²SCAN, on three oxides and TiCoSb, whose gaps reach 2.2 eV, it fell short of all 14 measured coefficients, typically by a third. Our checks add no k-points between the lines that a note describes, so a value can occasionally be off by several times what they show, above all where many bands cross near an edge, as in a supercell."}, "notes": ["Each mass is that of one parabolic band with as many electrons and the same conductivity or Seebeck coefficient.", "The values without an axis are for grains of all orientations side by side.", "While one sign of carrier conducts, the coefficient depends on how the relaxation time changes with energy, and not on its length. The second set of values has scattering in proportion to the density of states, which in doped crystals missed measurements by more, nearly always falling short, and sometimes had the wrong sign.", "The highest power factor is sought among the dopings of 10¹⁷ to 10²¹ per cm³ that give the coefficient the carriers' own sign, and leave the Fermi level within 0.5 eV of the gap.", "Doping only moves the Fermi level in the static crystal's bands, which is crude at 10²¹ per cm³. Phonon drag and polarons are left out, and whether the crystal can be so doped or so heated isn't calculated.", "The remaining notes are on the crystal's structure and ground state.", "r²SCAN+rVV10 puts Cu's and Ag's filled d levels too high, so such a compound's gap is typically 0.6 to 1.1 eV too narrow, and can close."], "values": {"net_doping_per_cm3": [1e+18, 1e+19, 1e+20, 1e+21], "seebeck_coefficient_microvolt_per_K": {"300 K": [-452, -258, -101, -29], "600 K": [-549, -352, -171, -54], "900 K": [-606, -409, -220, -75]}, "seebeck_coefficient_with_scattering_by_density_of_states_microvolt_per_K": {"300 K": [-404, -211, -66, -10], "600 K": [-494, -298, -122, -24], "900 K": [-547, -350, -164, -38]}, "seebeck_coefficient_by_axis_microvolt_per_K": {"a": {"300 K": [-454, -260, -103, -33], "600 K": [-554, -358, -176, -61], "900 K": [-615, -418, -229, -84]}, "b": {"300 K": [-453, -259, -101, -20], "600 K": [-548, -351, -168, -38], "900 K": [-600, -402, -211, -54]}, "c": {"300 K": [-444, -250, -92, -29], "600 K": [-535, -339, -157, -51], "900 K": [-591, -393, -205, -69]}}, "conductivity_over_relaxation_time_1e18_per_ohm_m_s": {"300 K": [0.041, 0.41, 3.9, 34], "600 K": [0.039, 0.39, 3.8, 33], "900 K": [0.038, 0.38, 3.7, 32]}, "conductivity_over_relaxation_time_by_axis_1e18_per_ohm_m_s": {"a": {"300 K": [0.063, 0.63, 6.1, 62], "600 K": [0.062, 0.62, 6.2, 61], "900 K": [0.062, 0.62, 6.2, 60]}, "b": {"300 K": [0.035, 0.35, 3.4, 25], "600 K": [0.034, 0.33, 3.3, 24], "900 K": [0.032, 0.32, 3.1, 23]}, "c": {"300 K": [0.025, 0.24, 2.2, 14], "600 K": [0.022, 0.22, 2.0, 14], "900 K": [0.02, 0.2, 1.8, 14]}}, "fermi_level_above_the_conduction_band_bottom_eV": {"300 K": [-0.07, -0.01, 0.1, 0.41], "600 K": [-0.2, -0.08, 0.07, 0.41], "900 K": [-0.35, -0.17, 0.04, 0.39]}, "conductivity_mass_in_electron_masses": {"300 K": [0.69, 0.69, 0.73, 0.84], "600 K": [0.72, 0.72, 0.74, 0.85], "900 K": [0.75, 0.75, 0.76, 0.88]}, "seebeck_mass_in_electron_masses": {"300 K": [0.72, 0.72, 0.78, 0.98], "600 K": [0.77, 0.77, 0.8, 0.92], "900 K": [0.8, 0.8, 0.82, 0.86]}, "highest_power_factor_over_relaxation_time_1e10_W_per_m_K2_s": {"300 K": 3.9, "600 K": 12, "900 K": 22}, "doping_at_that_power_factor_per_cm3": {"300 K": 9e+19, "600 K": 2e+20, "900 K": 4e+20}, "seebeck_coefficient_at_that_power_factor_microvolt_per_K": {"300 K": -106, "600 K": -125, "900 K": -129}, "gap_of_these_bands_eV": 2.27}, "structure": {"cell": {"a": 4.251, "b": 13.63, "c": 10.77}, "sites": [["Ag", "4c", 0, 0.4772, 0.25], ["Sr", "4c", 0, 0.7426, 0.25], ["La", "4a", 0, 0, 0], ["Se", "8f", 0, 0.352, 0.065], ["S", "4c", 0, 0.0852, 0.25]], "relaxed_in": "r²SCAN+rVV10", "starting_structure": "a calculated one from the Open Quantum Materials Database"}, "ground_state": {"method": "r²SCAN+rVV10", "program": "dft", "energy_above_hull_meV_per_atom": 26, "magnetic_order": "none"}, "notes_on_the_results": {"notes": ["The bands are r²SCAN's, corrected by a fit to HSE06's own levels at 36 k-points. Near the edges the fit misses a point that is left out of it by about 5 meV, on average.", "The bands have a gap of 2.27 eV, against a gap of 1.92 eV in r²SCAN with spin–orbit coupling. HSE06 places f bands only roughly, so these results would be unreliable if the narrow f bands of La lay near a band edge, which this calculation doesn't tell.", "Within 0.3 eV of their bottom, the conduction bands have minima at the zone-boundary point k = (0, 1, 0) (one valley). Here k is in the reciprocal axes of the conventional cell. Valleys with a barrier of under 15 meV between them count as one. Where two bands cross, the interpolation can make the crossing look like a valley.", "The sums count the calculated bands' states within 1.2 eV of the band edges, with BoltzTraP2's limit on the Fermi function's argument (fd._FD_XMAX) set to 60. For the second set, our script finds the mean squared velocity at each energy in bins of 0.005 meV, on up to eight randomly shifted k-meshes.", "BoltzTraP2 interpolated the bands from 344 k-points that symmetry leaves distinct, and misses further points near the edges by about 1 meV. The crystal's lattice planes lie up to 10.8 Å apart, so each k-point near a band edge was put on a line of 12 across the zone, at right angles to those planes. As a check, the sums were repeated with lines of half as many, and with a Fourier series that is smoother from one line to the next, each time with other random shifts. That changes the given tables of Seebeck coefficients and conductivities by 5% or less, with a coefficient's size taken as at least 86 μV/K and at most 500."]}, "run_times": {"this_property": ["r²SCAN single point, 2 runs (12 atoms): 12 s (48 k-points) and 20 s (144 k-points) on 4 vCPUs (AMD EPYC).", "r²SCAN single point with band energies, 2 runs (12 atoms, 48 k-points): 16 s (bands at 16 k-points) and 19 s (bands at 52 k-points) on 4 vCPUs (AMD EPYC).", "r²SCAN+SOC single point with band energies, 6 runs (12 atoms, 48 k-points): from 20 s (bands at 55 k-points) to 56 s (bands at 34 k-points) on 16 vCPUs, summing to 3.1 min.", "Gaussian-process model of a hybrid's correction to the bands, 3 runs: 1 to 2 s each on 4 vCPUs (Intel Xeon), summing to 4 s.", "HSE06+SOC single point with band energies, 2 runs (12 atoms, 12 k-points, light settings): 4.1 min (bands at 12 k-points) and 6.7 min (bands at 18 k-points) on 16 vCPUs (Intel Xeon).", "r²SCAN+SOC single point with band energies, 3 runs (12 atoms, 48 k-points): from 68 s (bands at 63 k-points) to 2.2 min (bands at 64 k-points) on 16 vCPUs (Intel Xeon), summing to 4.5 min.", "BoltzTraP2, band interpolation and Boltzmann transport, 3 runs (12 atoms, 10 bands): from 11 s (344 irreducible k-points) to 13 s (223 irreducible k-points) on 4 vCPUs (AMD EPYC), summing to 36 s.", "BoltzTraP2, band interpolation and search for valleys (12 atoms, 10 bands, 160 irreducible k-points): 3 s on 4 vCPUs (AMD EPYC).", "Together these used 5.1 vCPU-hours."]}}